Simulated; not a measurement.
{"material": "amorphous La₅₂Hf₄₈ oxide", "family": "amorphous high-κ oxides", "design": {"base": "Hf", "second": "La", "second_percent": 52, "third": null, "third_percent": 0, "fourth": null, "fourth_percent": 0, "nitrogen": 0}, "nominal_atomic_percent": {"Hf": 17.52, "La": 18.98, "O": 63.5}, "method": "One cell of this glass, which learned potentials quenched from the melt and DFT then relaxed. One cell's values scatter about the glass's. Springs kept the hot anions from pairing. So fast a quench leaves more disorder than a real glass has, and the composition may really crystallise or unmix. VASP then calculated the cells in r²SCAN+rVV10 at one k-point, without spin. A cell counts as relaxed if no force is over 0.15 eV/Å. A learned potential proposes how the ions follow a strain or a field, and directions in which it slides are pinned. That can leave one cell's modulus a fifth too high. The moduli are Voigt's averages, an upper bound. Neighbours are counted within 1.32 times the cation's usual distance to its three nearest anions, and their means are over the cations. The mean bond length averages each kind of bond's median. The formation energy is from the elements' crystals and molecules, whose runs had their own cutoff and k-meshes, with no correction. The electrons' responses are plain r²SCAN's. The spectrum is of independent electrons on a finer mesh, with the empty bands raised by HSE06's shift. Tauc's line is fitted where α is 30,000 to 200,000 per cm, and no gap is given where it ends well below the cells' lowest transitions. The index is at 633 nm, from ε∞ in a finite field, with that spectrum's dispersion.", "check_against_measurements": {"summary": "Against measurements on dense films and bulk glasses of oxides and oxynitrides, this method's mean error, and its root-mean-square error in a change, were: density 1% low and 5% (45 cases); Young's modulus 18% low and 21% (29 cases); index 1% high and 3% (34 cases); dielectric constant κ 3% low and 37% (76 cases); Tauc gap 13% low and 23% (31 cases, and 1 with no value). Over amorphous materials of all sorts, they were 1% high and 2% for 50 bond lengths, and 1% high and 13% for 53 coordination numbers. No formation energy or thermal conductivity was compared.", "properties": {"density": {"bar": "met", "least_change_taken_as_resolved": "12%"}, "Young's modulus": {"bar": "missed, with an error in a change of 21% (23% among films), against a bar of 11% and 64% for predicting no change", "least_change_taken_as_resolved": "26%"}, "refractive index": {"bar": "missed, with an error in a change of 4.1% among films, against a bar of 3.5% and 19% for predicting no change", "least_change_taken_as_resolved": "7%"}, "dielectric constant κ": {"bar": "missed, with an error in a change of 37% (45% among films), against a bar of 15% and 90% for predicting no change", "least_change_taken_as_resolved": "57%"}, "Tauc gap": {"bar": "missed, with an error in a change of 23%, against a bar of 9% and 39% for predicting no change", "least_change_taken_as_resolved": "26%"}, "mean bond length": {"bar": "missed, with an error in a change of 2.7% among films, against a bar of 2% and 22% for predicting no change", "least_change_taken_as_resolved": "4%"}, "mean coordination number": {"bar": "missed, with an error in a change of 13% (15% among films), against a bar of 10% and 69% for predicting no change", "least_change_taken_as_resolved": "17%"}}}, "known_limit": "In the comparison with measurements, five of nine films with much La or Zr had a calculated κ of 1.6 to 1.8 times the measured one, though two of LaLuO₃ had a third too little. So a rise in κ that comes from adding either may not be real.", "atoms_in_the_cell": {"Hf": 17, "La": 18, "O": 61}, "density_g_per_cm3": 7.686, "youngs_modulus_gpa": 102.529, "mean_coordination": 6.514, "mean_bond_length_angstrom": 2.312, "formation_energy_ev_per_atom": -3.769, "static_dielectric_constant": 24.164, "refractive_index": 2.065, "tauc_gap_ev": 5.523, "bulk_modulus_gpa": 91.056, "shear_modulus_gpa": 39.064, "electronic_dielectric_constant": 4.141, "hse06_gap_between_levels_at_gamma_ev": 5.399, "failures": [], "structure_from_the_learned_potential": {"cubic_cell_side_angstrom": 11.233, "positions_angstrom": {"Hf": [[6.67, 10.106, 7.014], [0.623, 2.213, 4.917], [8.592, 2.872, 5.152], [5.152, 1.922, 0.94], [5.734, 4.845, 10.139], [7.061, 2.255, 7.86], [5.633, 8.139, 11.042], [2.715, 3.234, 2.591], [8.335, 1.176, 2.323], [2.502, 5.766, 8.668], [6.354, 4.937, 6.086], [5.399, 1.27, 4.572], [8.637, 3.233, 11.114], [8.848, 8.705, 1.372], [0.651, 8.158, 3.552], [5.166, 7.439, 7.571], [0.97, 0.449, 7.796]], "La": [[3.439, 10.11, 1.601], [10.584, 5.46, 1.512], [0.67, 8.779, 10.787], [0.079, 0.028, 2.015], [3.068, 6.175, 0.92], [0.817, 8.043, 7.239], [9.459, 10.553, 5.364], [6.56, 5.246, 2.516], [3.965, 10.621, 9.242], [2.95, 10.19, 5.247], [9.267, 11.154, 9.632], [6.308, 8.982, 3.801], [9.144, 6.802, 5.27], [10.881, 4.114, 7.828], [3.507, 2.791, 7.343], [3.084, 5.756, 5.014], [1.174, 2.478, 10.704], [8.447, 6.949, 9.199]], "O": [[3.768, 1.119, 5.736], [7.81, 4.737, 4.595], [9.822, 1.449, 3.935], [3.757, 5.009, 2.76], [5.809, 2.887, 5.974], [8.588, 4.211, 1.653], [4.471, 5.344, 7.09], [10.33, 9.201, 2.787], [0.488, 0.26, 5.732], [1.347, 1.759, 3.029], [8.033, 10.471, 2.499], [2.158, 7.859, 4.952], [1.701, 9.992, 3.26], [8.49, 1.41, 6.533], [3.737, 5.206, 10.137], [1.445, 4.345, 1.414], [7.189, 1.615, 0.804], [1.446, 7.657, 1.679], [10.401, 3.958, 10.573], [9.797, 1.674, 0.93], [5.568, 3.318, 8.793], [1.168, 6.802, 9.633], [7.557, 8.718, 10.972], [3.668, 8.686, 10.766], [7.918, 7.368, 2.626], [5.961, 6.77, 9.393], [5.503, 6.045, 4.63], [4.626, 10.781, 3.615], [5.185, 8.864, 6.099], [10.015, 6.516, 7.548], [1.685, 3.911, 8.974], [10.457, 3.59, 5.412], [10.038, 10.059, 0.265], [7.961, 8.786, 5.416], [10.805, 8.577, 5.394], [1.194, 2.382, 6.851], [8.034, 3.901, 7.005], [2.228, 3.559, 4.62], [10.97, 1.451, 9.043], [2.337, 10.161, 7.488], [7.234, 2.123, 3.717], [5.907, 0.538, 7.894], [3.226, 7.549, 7.901], [2.562, 1.232, 8.866], [8.474, 9.986, 7.763], [3.221, 2.483, 0.707], [5.242, 8.648, 1.726], [10.916, 6.385, 3.629], [7.045, 6.582, 7.021], [7.809, 4.891, 10.091], [8.167, 2.054, 9.468], [11.217, 9.964, 8.667], [1.472, 5.595, 6.901], [9.913, 7.342, 0.245], [1.577, 10.888, 0.309], [5.742, 9.125, 8.646], [5.837, 3.759, 0.558], [4.618, 2.208, 2.875], [5.539, 6.304, 0.595], [4.772, 0.169, 0.088], [6.687, 11.088, 5.227]]}}, "structure_relaxed_by_dft": {"cubic_cell_side_angstrom": 11.204, "positions_angstrom": {"Hf": [[6.663, 10.058, 6.989], [0.649, 2.216, 4.897], [8.582, 2.872, 5.112], [5.174, 1.924, 0.877], [5.756, 4.858, 10.086], [7.052, 2.222, 7.815], [5.603, 8.13, 11.031], [2.761, 3.228, 2.571], [8.325, 1.16, 2.298], [2.507, 5.72, 8.667], [6.327, 4.91, 6.099], [5.401, 1.26, 4.534], [8.563, 3.248, 11.085], [8.814, 8.704, 1.408], [0.618, 8.139, 3.557], [5.137, 7.421, 7.538], [0.954, 0.45, 7.776]], "La": [[3.439, 10.125, 1.587], [10.584, 5.45, 1.446], [0.679, 8.77, 10.776], [0.084, 0.055, 2.032], [3.083, 6.198, 0.929], [0.809, 8.008, 7.244], [9.42, 10.516, 5.295], [6.537, 5.233, 2.521], [3.953, 10.586, 9.192], [2.937, 10.162, 5.223], [9.219, 11.139, 9.664], [6.257, 8.927, 3.804], [9.102, 6.764, 5.262], [10.823, 4.081, 7.83], [3.525, 2.759, 7.313], [3.062, 5.739, 5.017], [1.164, 2.449, 10.692], [8.432, 7.019, 9.183]], "O": [[3.742, 1.127, 5.673], [7.783, 4.731, 4.595], [9.822, 1.443, 3.883], [3.808, 4.991, 2.741], [5.801, 2.859, 5.938], [8.577, 4.204, 1.668], [4.429, 5.302, 7.087], [10.255, 9.234, 2.864], [0.482, 0.251, 5.703], [1.395, 1.754, 3.009], [7.955, 10.435, 2.514], [2.141, 7.828, 4.925], [1.693, 9.945, 3.233], [8.48, 1.392, 6.485], [3.749, 5.185, 10.139], [1.477, 4.337, 1.417], [7.199, 1.548, 0.763], [1.374, 7.618, 1.668], [10.361, 3.946, 10.558], [9.787, 1.668, 0.892], [5.585, 3.345, 8.716], [1.209, 6.77, 9.678], [7.489, 8.794, 11.023], [3.645, 8.676, 10.727], [7.867, 7.364, 2.66], [5.92, 6.795, 9.381], [5.488, 6.058, 4.659], [4.622, 10.752, 3.589], [5.13, 8.857, 6.079], [9.972, 6.499, 7.556], [1.69, 3.882, 8.963], [10.445, 3.581, 5.387], [10.013, 10.038, 0.322], [7.901, 8.763, 5.466], [10.769, 8.544, 5.396], [1.2, 2.364, 6.83], [8.023, 3.872, 6.968], [2.251, 3.558, 4.604], [10.909, 1.466, 8.989], [2.314, 10.126, 7.456], [7.225, 2.125, 3.678], [5.866, 0.535, 7.852], [3.206, 7.516, 7.883], [2.538, 1.211, 8.853], [8.435, 9.952, 7.82], [3.263, 2.512, 0.661], [5.075, 8.475, 1.776], [10.841, 6.373, 3.598], [7.012, 6.547, 7.037], [7.827, 4.928, 10.015], [8.127, 2.049, 9.442], [11.199, 9.925, 8.693], [1.44, 5.581, 6.914], [9.837, 7.345, 0.238], [1.576, 10.915, 0.301], [5.741, 9.098, 8.612], [5.993, 3.711, 0.483], [4.654, 2.192, 2.816], [5.578, 6.262, 0.571], [4.811, 0.143, 0.067], [6.68, 11.064, 5.207]]}}, "run_times": ["melt and quench on the learned potential PET-MAD-S 1.6 (with VASP's single points, to correct its pressure), 6 runs (96 to 104 atoms): 7,122 to 15,261 s each on 4 vCPUs (AMD EPYC, Intel Xeon).", "r²SCAN+rVV10 relaxation in VASP, 6 runs (96 to 104 atoms): 657 to 3,666 s each on 16 vCPUs (AMD EPYC, Intel Xeon).", "r²SCAN response to a field in VASP, 4 runs (96 to 104 atoms): 2,564 to 5,203 s each on 16 vCPUs (AMD EPYC, Intel Xeon).", "r²SCAN+rVV10 force constants in VASP, 4 runs (96 to 104 atoms): 1,064 to 1,668 s each on 16 vCPUs (AMD EPYC, Intel Xeon).", "r²SCAN+rVV10 elastic constants in VASP, 6 runs (96 to 104 atoms): 2,141 to 5,741 s each on 16 vCPUs (AMD EPYC, Intel Xeon).", "HSE06 levels in VASP, 4 runs (96 to 104 atoms): 401 to 686 s each on 16 vCPUs (AMD EPYC).", "r²SCAN optical spectrum in VASP, 4 runs (96 to 104 atoms): 920 to 1,694 s each on 16 vCPUs (AMD EPYC, Intel Xeon).", "r²SCAN response to a field in VASP (again, by damped steps, as the Born charges had missed their sum rule) (104 atoms): 2,296 s on 16 vCPUs (Intel Xeon)."]}